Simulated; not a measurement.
{"formula": "CrSnF4", "space_group": "C2/c", "property": "Bader charges", "method": {"name": "r²SCAN+U (U = 1 eV on Cr), with Bader's analysis of the density", "program": "our DFT code", "known_error": "In our tests on over 100 crystals, our DFT code's and VASP's mean charges of an element differed by 0.01 e in the median, and by about 0.3 e at most, in perchlorates, where our DFT code's match a calculation with all the electrons."}, "notes": ["A Bader charge is not an oxidation state: in a salt it's usually smaller, and in an alloy it also counts how the atoms share the space.", "Our own script averages the atoms' charges, and gives any maximum of the density on a bond between two like atoms of a non-metal or metalloid to those atoms.", "The values leave out spin–orbit coupling.", "The remaining notes are on the crystal's structure and ground state.", "In our tests on five chlorides and bromides, the gap in r²SCAN with a U was up to 1.5 eV too narrow. We have tested no fluoride, whose gap may be several eV too narrow.", "r²SCAN+U can choose the wrong magnetic order, or give one to a crystal that really has none."], "values": {"mean_charges_e": {"Cr": 1.59, "Sn": 1.68, "F": -0.82}, "mean_basin_volumes_Å3": {"Cr": 11.4, "Sn": 19.0, "F": 14.3}}, "structure": {"cell": {"a": 7.226, "b": 11.139, "c": 5.524, "beta": 127.89}, "sites": [["Cr", "4e", 0, 0.1029, 0.25], ["Sn", "4e", 0, 0.6322, 0.25], ["F", "8f", 0.157, 0.225, 0.1655], ["F", "8f", 0.2161, 0.0164, 0.7675]], "relaxed_in": "r²SCAN+U (U = 1 eV on Cr)", "starting_structure": "a calculated one from the Alexandria database"}, "ground_state": {"method": "r²SCAN+U", "program": "our DFT code", "energy_above_hull_meV_per_atom": 159, "magnetic_order": "ferromagnetic"}, "notes_on_the_results": {"notes": ["The remaining notes are on the crystal's structure and ground state.", "Another structure of this formula, one from Alexandria in space group C2/c too but with its atoms arranged differently, lies 76 meV per atom below the crystal."]}, "run_times": {"this_property": ["Our DFT code, r²SCAN+U single point with Bader charges (12 atoms, 256 k-points, spin-polarised): 25 s on 16 vCPUs (AMD EPYC)."]}}